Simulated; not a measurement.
{"subject": "2H-MoSe₂ with Os on 4.17% of the Mo sites (6.7×10²⁰ cm⁻³)", "series": ["Dopants on 4.17% of the Mo sites of 2H-MoSe₂ (6.7×10²⁰ cm⁻³)", "Os on Mo in 2H-MoSe₂"], "host": {"name": "2H-MoSe₂", "space_group": "P6_3/mmc", "conventional_vectors_ang": {"a": [3.305, 0.0, 0.0], "b": [-1.653, 2.863, 0.0], "c": [0.0, 0.0, 13.093]}, "about": "Its lattice was relaxed beforehand in our DFT code, with r²SCAN+rVV10. It's the bulk layered crystal, and not a monolayer. Where the cell has several layers, only one holds a dopant.", "conduction_edge_at": "0.54 of the way from Γ to K", "valence_edge_at": "Γ"}, "cell": {"about": "One neutral dopant in a periodic cell with the undoped lattice, so the dopants form an ordered array, all of them substitutional, with no pairs, clusters or compensating defects. It doesn't show whether so much can be dissolved, or how much of it would be active in a real sample. In particular, one neutral dopant can't form a negative DX centre by taking another's electron.", "formula": "Mo23Se48Os", "nearest_dopants_apart_ang": 11.4, "vectors_ang": [[9.916, -5.725, 0.0], [0.0, -11.45, 0.0], [0.0, 0.0, -13.093]]}, "structure": {"method": "r²SCAN+rVV10 in VASP 6.6.1 (our patched build), on a k-mesh of 3×3×3, through Γ, with our own optimiser. PBEsol first relaxed 6 starts with no symmetry in a cell of 72 atoms: the dopant on its site, with its neighbours moved out or in, with a bond broken in either of two ways, and shaken. r²SCAN+rVV10 then relaxed the lowest few there, each with the symmetry that it nearly had, and the best once more with no symmetry and a bond stretched. A form with less symmetry is taken only if it's lower by about 0.03 eV. In r²SCAN+rVV10, a dopant whose valence differs from the replaced atom's began with a moment, and unless one is given lost it, or was lower without it. A hybrid's own relaxation, which wasn't run, might trap a carrier that this leaves free.", "known_error": "The search can miss a lower form for a dopant with two or more spare electrons. ", "site": "Mo site, beside 6 Se", "point_group": "mm2", "keeps_the_site's_symmetry": false, "dopant's_move_ang": 0.31, "bonds_ang": ["Se 2.436", "Se 2.436", "Se 2.535", "Se 2.535", "Se 2.535", "Se 2.535"], "the_replaced_atom's_bonds_ang": ["Se 2.530", "Se 2.530", "Se 2.530", "Se 2.530", "Se 2.530", "Se 2.530"], "atoms_near_the_dopant_ang": ["Os 0.000 0.000 0.000", "Se 0.000 1.719 1.726", "Se 0.000 1.719 -1.726", "Se 1.538 -1.262 1.571", "Se 1.538 -1.262 -1.571", "Se -1.538 -1.262 1.571", "Se -1.538 -1.262 -1.571", "Mo 1.632 2.579 0.000", "Mo -1.632 2.579 0.000", "Mo 3.282 -0.306 0.000", "Mo -3.282 -0.306 0.000", "Mo 1.649 -3.297 0.000", "Mo -1.648 -3.297 0.000", "Se 3.301 1.603 1.654", "Se 3.301 1.603 -1.654", "Se -3.301 1.604 1.654", "Se -3.301 1.604 -1.654"], "other_forms": [{"energy_over_it_eV": 0.29, "site": "Mo site, beside 6 Se", "point_group": "-6m2", "keeps_the_site's_symmetry": true, "dopant's_move_ang": 0.0, "bonds_ang": ["Se 2.500", "Se 2.500", "Se 2.500", "Se 2.500", "Se 2.500", "Se 2.500"], "moment_bohr_magnetons": 1.85}], "notes": ["Another site or form lies close, and the other methods might prefer it."]}, "lattice_strain": {"method": "r²SCAN+rVV10 in VASP 6.6.1 (our patched build): the doped cell's stress, less the undoped cell's and corrected for the plane waves' cutoff and the forces left on its atoms, over the host's stiffness. This is the strain that would free the cell, to first order, averaged over the dopant's orientations. It includes the free carriers' own effect. The bands below are at the undoped lattice, and the gap's further change is the undoped host's under this strain, in r²SCAN+rVV10.", "known_error": "Against measured lattices, for 17 dopants in Si, Ge, diamond, GaAs, GaSb and two oxides, the median error in the strain over the dopants' density was 0.25 Å³, or 9%, with every sign right, which passed our check. In those oxides, Nb's in SrTiO₃ was 1% too large, and Sn's in In₂O₃ 37% too small. It has no layered host.", "mean_linear_strain_percent": 0.029, "by_axis_percent": {"across c": 0.083, "along c": -0.081}, "linear_strain_over_the_dopants'_density_ang3": 0.43, "gap's_further_change_eV": -0.005}, "bands": {"method": "Each method is a self-consistent run in VASP 6.6.1 (our patched build) on the structure above, with a Gaussian smearing of 0.08 eV and no spin–orbit coupling. Our own script unfolds its orbitals by projecting them on the host's Bloch states. A doped cell's band edge is where most of the weight of the host's edge state has gone, so the dopant's own states may lie in the gap beyond it. Where the dopant splits degenerate states, an edge or valley is the mean of those that fold onto one k-point of the cell. Changes are from the same cell with no dopant, and an edge's own shift is against the mean potential at the cores of the host's atoms beyond the dopant's neighbours. A share on an atom is that of the weight within all the atoms' spheres. Carriers count as free where over half of their orbital (or 35%, if that gives a whole number of them) lies on the host's few states nearest the edge, or nearly all on its nearest dozen, and the edge itself holds some. Two filled orbitals that share one such state evenly count as one. The plane waves reach 330 eV, with the PAW files Mo_sv, Os_pv and Se_GW. Levels are from the doped cell's valence edge, and their ranges are over the k-points that were run. The dopant's own are the states with over a quarter of their weight on it, within the energies that were looked at.", "known_error": "Which of a dopant's carriers are bound, and its own levels, weren't checked against measurements, and one dopant in a cell can't be a mixture of charge states. Mo on 6.25% of In₂O₃'s In sites has no free electrons here in HSE06, though measured Mo-doped films have 2 to 5×10²⁰ cm⁻³. In our tests on F in ZnO and Al in Si, a cutoff of 620 eV with finer grids moved the meta-GGAs' change of gap, Fermi level and mass by at most 1%. For Al in 54 atoms of Si, a finer k-mesh moved HSE06's by 3%, 1% and under 1%. The array's shape matters. For 147 dopants in two shapes of cell, scaled to one concentration, r²SCAN's change of gap differed by a median of 0.012 eV (28% of it), and for one in ten by over 0.04 eV, or more than its own size. ", "HSE06, a screened hybrid": {"k_mesh": "2×2×2, shifted off Γ", "spin": "It was run without spin.", "outcome": "It gives no free carriers.", "undoped_gap_eV": 1.388, "gap_change_eV": 0.026, "conduction_edge": {"shift_eV": -0.053, "weight_kept_percent": 80, "on_the_dopant_percent": 7.4, "split_between": [{"shift_eV": -0.09, "weight_percent": 51}, {"shift_eV": 0.012, "weight_percent": 28}, {"shift_eV": 0.079, "weight_percent": 7}]}, "valence_edge": {"shift_eV": -0.08, "weight_kept_percent": 86, "on_the_dopant_percent": 4.6, "split_between": [{"shift_eV": -0.08, "weight_percent": 86}, {"shift_eV": 0.202, "weight_percent": 11}]}, "gap_between_the_cell's_filled_and_empty_bands_at_the_k_points_run_eV": 0.89, "next_valleys": [{"band": "conduction", "at": "0.25 of the way from K to H", "from_the_edge_when_undoped_eV": 0.17, "change_eV": 0.036}, {"band": "valence", "at": "K", "from_the_edge_when_undoped_eV": 0.272, "change_eV": -0.021}], "impurity_bands_in_the_gap": [{"mean_eV": 0.4, "range_eV": [0.28, 0.47], "filled_percent": 100, "on_the_dopant_percent": 19, "on_its_neighbours_percent": 11, "can_hold_electrons": 2}], "energies_looked_at_eV": [-1.2, 2.5], "notes": ["The cell's own gap is narrower than that between these edges, since other states lie between them."]}, "r²SCAN, a meta-GGA": {"k_mesh": "5×5×5, through Γ", "spin": "It was run without spin.", "outcome": "It gives no free carriers.", "undoped_gap_eV": 0.998, "gap_change_eV": 0.006, "conduction_edge": {"shift_eV": -0.056, "weight_kept_percent": 79, "on_the_dopant_percent": 8.1, "split_between": [{"shift_eV": -0.098, "weight_percent": 48}, {"shift_eV": 0.01, "weight_percent": 30}, {"shift_eV": 0.069, "weight_percent": 7}]}, "valence_edge": {"shift_eV": -0.062, "weight_kept_percent": 90, "on_the_dopant_percent": 4.9}, "gap_between_the_cell's_filled_and_empty_bands_at_the_k_points_run_eV": 0.406, "next_valleys": [{"band": "conduction", "at": "0.25 of the way from K to H", "from_the_edge_when_undoped_eV": 0.179, "change_eV": 0.036}, {"band": "valence", "at": "K", "from_the_edge_when_undoped_eV": 0.323, "change_eV": -0.026}], "impurity_bands_in_the_gap": [{"mean_eV": 0.46, "range_eV": [0.33, 0.53], "filled_percent": 100, "on_the_dopant_percent": 23, "on_its_neighbours_percent": 10, "can_hold_electrons": 2}], "energies_looked_at_eV": [-1.2, 2.0], "notes": ["The cell's own gap is narrower than that between these edges, since other states lie between them."]}, "TASK, a meta-GGA made for band gaps": {"k_mesh": "5×5×5, through Γ", "spin": "It was run without spin.", "outcome": "It gives no free carriers.", "undoped_gap_eV": 1.223, "gap_change_eV": 0.069, "conduction_edge": {"shift_eV": 0.007, "weight_kept_percent": 57, "on_the_dopant_percent": 0.7, "split_between": [{"shift_eV": -0.187, "weight_percent": 16}, {"shift_eV": -0.13, "weight_percent": 12}, {"shift_eV": -0.009, "weight_percent": 46}, {"shift_eV": 0.062, "weight_percent": 9}, {"shift_eV": 0.225, "weight_percent": 7}]}, "valence_edge": {"shift_eV": -0.062, "weight_kept_percent": 91, "on_the_dopant_percent": 4.6}, "gap_between_the_cell's_filled_and_empty_bands_at_the_k_points_run_eV": 0.509, "next_valleys": [{"band": "conduction", "at": "0.25 of the way from K to H", "from_the_edge_when_undoped_eV": 0.032, "change_eV": -0.065}, {"band": "valence", "at": "K", "from_the_edge_when_undoped_eV": 0.33, "change_eV": -0.023}], "impurity_bands_in_the_gap": [{"mean_eV": 0.51, "range_eV": [0.38, 0.58], "filled_percent": 100, "on_the_dopant_percent": 23, "on_its_neighbours_percent": 10, "can_hold_electrons": 2}], "energies_looked_at_eV": [-1.2, 2.2], "notes": ["The cell's own gap is narrower than that between these edges, since other states lie between them."]}, "LAK, a meta-GGA made for gaps and bonding": {"k_mesh": "5×5×5, through Γ", "spin": "It was run without spin.", "outcome": "It gives no free carriers.", "undoped_gap_eV": 1.062, "gap_change_eV": 0.009, "conduction_edge": {"shift_eV": -0.054, "weight_kept_percent": 79, "on_the_dopant_percent": 7.9, "split_between": [{"shift_eV": -0.094, "weight_percent": 49}, {"shift_eV": 0.011, "weight_percent": 30}, {"shift_eV": 0.072, "weight_percent": 7}]}, "valence_edge": {"shift_eV": -0.064, "weight_kept_percent": 90, "on_the_dopant_percent": 4.7}, "gap_between_the_cell's_filled_and_empty_bands_at_the_k_points_run_eV": 0.494, "next_valleys": [{"band": "conduction", "at": "0.25 of the way from K to H", "from_the_edge_when_undoped_eV": 0.172, "change_eV": 0.035}, {"band": "valence", "at": "K", "from_the_edge_when_undoped_eV": 0.315, "change_eV": -0.025}], "impurity_bands_in_the_gap": [{"mean_eV": 0.45, "range_eV": [0.32, 0.52], "filled_percent": 100, "on_the_dopant_percent": 22, "on_its_neighbours_percent": 10, "can_hold_electrons": 2}], "energies_looked_at_eV": [-1.2, 2.1], "notes": ["The cell's own gap is narrower than that between these edges, since other states lie between them."]}, "agreement": "The methods agree on the number of free carriers. At the undoped lattice the gap widens in HSE06 and TASK, and changes by no more than 0.01 eV in r²SCAN and LAK."}, "run_times": ["PBEsol relaxation of a doped cell in VASP, 6 runs (72 atoms): 662 to 2,218 s each on 16 vCPUs (AMD EPYC, Intel Xeon).", "r²SCAN+rVV10 relaxation of a doped cell in VASP, 4 runs (72 atoms): 1,303 to 2,034 s each on 32 vCPUs (AMD EPYC).", "r²SCAN bands of the doped cell in VASP (72 atoms): 2,989 s on 32 vCPUs (AMD EPYC).", "r²SCAN+rVV10 stress of the doped cell in VASP (72 atoms): 3,963 s on 32 vCPUs (AMD EPYC).", "r²SCAN+rVV10 stress of the undoped cell in VASP (72 atoms): 1,333 s on 32 vCPUs (AMD EPYC).", "r²SCAN bands of the undoped cell in VASP (72 atoms): 1,188 s on 32 vCPUs (AMD EPYC).", "TASK bands of the doped cell in VASP (72 atoms): 1,902 s on 32 vCPUs (AMD EPYC).", "TASK bands of the undoped cell in VASP (72 atoms): 948 s on 32 vCPUs (AMD EPYC).", "LAK bands of the doped cell in VASP (72 atoms): 1,778 s on 32 vCPUs (AMD EPYC).", "LAK bands of the undoped cell in VASP (72 atoms): 1,325 s on 32 vCPUs (AMD EPYC).", "HSE06 bands of the doped cell in VASP (72 atoms): 7,357 s on 32 vCPUs (AMD EPYC).", "HSE06 bands of the undoped cell in VASP (72 atoms): 5,529 s on 32 vCPUs (AMD EPYC)."]}